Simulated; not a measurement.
{"formula": "KNbO3", "space_group": "R3m", "property": "Raman spectrum", "method": {"name": "harmonic modes at Γ, from force constants, Born charges and Raman tensors by perturbation theory in r²SCAN, with Placzek's formula for a powder's areas at 532 nm and 300 K, off resonance", "program": "The DFT code, with our own scripts for the modes, their symmetries and their areas", "known_error": "In our tests on 40 insulators, half of 110 measured Raman lines were met within 1.4%, and nine in ten within 7%; the line of largest area was the one that is measured strongest in 8 of 10 crystals (whose spectra we took from memory), and no efficiency was set against a measured one."}, "notes": ["Strongest means of largest area. Widths aren't calculated, and a narrow line may stand taller.", "Only a few kinds of bond are examined in naming a mode's motion, so it may also stretch others.", "Stability away from Γ wasn't calculated.", "The remaining notes are on the crystal's structure and ground state.", "The gap in r²SCAN is typically 20 to 30% too narrow, by our tests."], "caution": "Some of these results are doubtful; see the notes after them.", "values": {"lines_allowed_by_symmetry": 7, "strongest_line_cm-1": 230, "strongest_line_percent_of_area": 38, "strongest_line_efficiency_1e-9_per_cm_per_sr": 3400, "total_efficiency_1e-9_per_cm_per_sr": 9000, "lines": [{"frequency_cm-1": 185, "symmetry": "E", "area_percent_of_strongest": 3, "kinetic_energy_and_motion": "K 78%, Nb 18%"}, {"frequency_cm-1": 187, "symmetry": "A1", "area_percent_of_strongest": 2, "kinetic_energy_and_motion": "K 78%, Nb 17%"}, {"frequency_cm-1": 230, "symmetry": "E", "area_percent_of_strongest": 100, "kinetic_energy_and_motion": "O 70%, Nb 30%; stretches Nb–O"}, {"frequency_cm-1": 267, "symmetry": "A1", "area_percent_of_strongest": 86, "kinetic_energy_and_motion": "O 70%, Nb 30%"}, {"frequency_cm-1": 286, "symmetry": "E", "area_percent_of_strongest": 5, "kinetic_energy_and_motion": "O 100%"}, {"frequency_cm-1": 519, "symmetry": "E", "area_percent_of_strongest": 27, "kinetic_energy_and_motion": "O 100%; stretches Nb–O"}, {"frequency_cm-1": 591, "symmetry": "A1", "area_percent_of_strongest": 41, "kinetic_energy_and_motion": "O 99%; stretches Nb–O"}], "optical_modes_by_where_symmetry_allows_them": {"Raman and infrared": "3A1 + 4E", "neither Raman nor infrared": "A2"}, "mean_electronic_permittivity": 4.87}, "measured": ["The measured highest zone-centre phonon that isn't an LO mode is about 600 cm⁻¹ (quoted by Eglitis et al., arXiv:mtrl-th/9606001, 1996).", "A measured frequency includes anharmonicity, which a harmonic one leaves out, and a mode that the measurement doesn't see can lie higher.", "Measured on KNbO3 (Amm2): electronic permittivity 4.69."], "structure": {"cell": {"a": 5.68, "c": 6.985}, "sites": [["K", "3a", 0, 0, 0], ["Nb", "3a", 0, 0, 0.4877], ["O", "9b", 0.1656, 0.8344, 0.3499]], "relaxed_in": "r²SCAN", "starting_structure": "a calculated one from the Materials Project"}, "ground_state": {"method": "r²SCAN", "program": "dft", "energy_above_hull_meV_per_atom": 0, "magnetic_order": "none"}, "notes_on_the_results": {"notes": ["The line at 267 cm⁻¹ is 86% as strong as the strongest, so a small error could make them change places.", "Polar modes are given at their transverse frequencies, with only the Raman area that is scattered within about 15 cm⁻¹ of those. Their longitudinal and oblique waves scatter at other frequencies, up to 819 cm⁻¹, and are left out of the lines, the total and the shares."]}, "run_times": {"this_property": ["r²SCAN DFPT Γ-point phonons, permittivity and Born charges with their ground state (5 atoms, 128 k-points, further k-points of its own for the field's response): 18 s on 4 vCPUs (Intel Xeon).", "r²SCAN DFPT Raman tensors and χ⁽²⁾ with their ground state (5 atoms, 4×4×4 k-mesh, 8×8×8 k-mesh for the density and further k-points of its own for the field's response): 28 s on 16 vCPUs (AMD EPYC).", "Together these used 8.7 vCPU-minutes."]}}